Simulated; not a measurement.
{"formula": "K2SrCuCl5", "space_group": "Cmc2_1", "property": "band gap", "method": {"name": "HSE06, without phonons or spin–orbit coupling, but for the values that name the coupling", "program": "dft"}, "notes": ["Coordinates of k are in the reciprocal axes of the conventional cell.", "The remaining notes are on the crystal's structure and ground state.", "r²SCAN binds monovalent Cu in halides too weakly against divalent Cu and the metal, by 0.3 to 0.5 eV for each Cu atom in our tests against measurement. So it makes the real CuCl, CuBr and CuI unstable, and halides with less Cu too stable."], "structure": {"cell": {"a": 4.144, "b": 17.833, "c": 12.85}, "sites": [["K", "4a", 0, 0.109, 0], ["K", "4a", 0, 0.1217, 0.344], ["Sr", "4a", 0, 0.1892, 0.656], ["Cu", "4a", 0, 0.4546, 0.2659], ["Cl", "4a", 0, 0.0284, 0.6831], ["Cl", "4a", 0, 0.2955, 0.0034], ["Cl", "4a", 0, 0.3197, 0.3131], ["Cl", "4a", 0, 0.3468, 0.6713], ["Cl", "4a", 0, 0.4923, 0.9264]], "relaxed_in": "r²SCAN+rVV10", "starting_structure": "a calculated one from the Alexandria database"}, "values": {"band_gap_eV": 4.05, "gap_type": "direct", "valence_top_at": "Γ", "conduction_bottom_at": "Γ", "least_direct_gap_eV": 4.05, "band_gap_with_spin_orbit_eV": 4.01}, "ground_state": {"method": "r²SCAN+rVV10", "program": "dft", "energy_above_hull_meV_per_atom": 33, "band_gap_eV": 2.66, "magnetic_order": "none"}, "notes_on_the_results": {"notes": ["The valence bands are as high at the zone-boundary point k = (0, 1, 0), to within 0.01 eV.", "The gap with spin–orbit coupling is HSE06's, less the 0.04 eV that the coupling takes from the gap in r²SCAN on this structure."], "on_the_method": {"known_error": "In our tests on ten ionic halides to which it gave 4 to 6 eV, HSE06 was 1.1 to 2.6 eV narrower than the measured band gap."}}, "run_times": {"this_property": ["HSE06 single point with band energies (18 atoms, 24 k-points, bands at 3 k-points): 67 s on 16 vCPUs (Intel Xeon).", "r²SCAN single point (18 atoms, 24 k-points): 21 s on 4 vCPUs (Intel Xeon).", "r²SCAN single point (18 atoms, 120 k-points): 23 s on 16 vCPUs (Intel Xeon).", "r²SCAN single point with band energies (18 atoms, 24 k-points, bands at 48 k-points): 24 s on 16 vCPUs (Intel Xeon).", "r²SCAN single point with band energies (18 atoms, 24 k-points, bands at 8 k-points): 28 s on 4 vCPUs (Intel Xeon).", "r²SCAN+SOC single point with band energies (18 atoms, 24 k-points, with a search for the band edges over many further k-points): 2.2 min on 16 vCPUs (Intel Xeon).", "Together these used 68 vCPU-minutes.", "Of these, the runs added for a study of the band edges with spin–orbit coupling (methods run: r²SCAN, r²SCAN+SOC) used 50 vCPU-minutes.", "A calculation may also rest on runs that weren't added for it."]}}